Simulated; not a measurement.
{"formula": "K2UZrO6", "space_group": "Fm-3m", "property": "refractive index and optical absorption", "method": {"name": "r²SCAN with spin–orbit coupling, by independent particles, with the shift that would give HSE06's gap without the coupling, and without excitons, local fields or phonons", "program": "dft", "known_error": "In our tests it missed 15 measured gaps of compounds of Tl, Pb or Bi by 0.4 eV on average, mostly too low, and eight refractive indices were 4% too high."}, "notes": ["Each transition is smeared by 0.1 eV, which limits how well an onset is placed.", "The remaining notes are on the crystal's structure and ground state.", "Where empty 5f levels set the gap, that in r²SCAN can be far narrower than a hybrid functional's, and we haven't tested it against measurement.", "With spin–orbit coupling a gap in r²SCAN is usually too narrow, so it needn't be nearer the real one than the gap without."], "caution": "Some of these results are doubtful; see the notes after them.", "structure": {"cell": {"a": 8.379}, "sites": [["K", "8c", 0.25, 0.25, 0.25], ["U", "4a", 0, 0, 0], ["Zr", "4b", 0.5, 0.5, 0.5], ["O", "24e", 0.249, 0, 0]], "relaxed_in": "r²SCAN", "starting_structure": "a calculated one from the Alexandria database"}, "values": {"refractive_index_at_long_wavelengths": 2.02, "electronic_permittivity": 4.07, "refractive_index_at_589_nm": 2.08, "abbe_number": 24, "onset_of_direct_absorption_at_1_per_μm_eV": 3.66, "onset_above_band_gap_eV": 0.09, "onset_of_direct_absorption_at_10_per_μm_eV": 4.49, "direct_absorption_at_589_nm_per_μm": 0, "efficiency_of_an_ideal_solar_cell_0.5_μm_thick_by_direct_absorption_percent": 0.7}, "ground_state": {"method": "r²SCAN", "program": "dft", "energy_above_hull_meV_per_atom": 0, "magnetic_order": "none"}, "notes_on_the_results": {"notes": ["Every transition is moved up by 1.54 eV, which without the coupling would make the least direct gap 3.87 eV, as in HSE06. The coupling narrows r²SCAN's least direct gap by 0.27 eV, to 2.06 eV, which the shift makes 3.60 eV. It narrows r²SCAN's band gap by 0.30 eV, and the same change turns the 3.87 eV in HSE06 into 3.57 eV.", "Up to 11 eV, the mean ε₂, smoothed by 0.1 eV, has peaks of 3.0 at 4.9 eV, 4.6 at 6.2 eV and 6.3 at 7.7 eV.", "Without the coupling, by the same functional and shift, absorption would reach 1 per μm at 4.39 eV, which is 0.52 eV above its band gap of 3.87 eV; the index at 589 nm would be 2.08; the Abbe number would be 23.9; a film's efficiency would be 0.0%.", "With an empty 5f shell, the real absorption can begin far under HSE06's gap. UO₃'s begins about 1 eV under it (Wei et al., Chem. Sci. 16, 6744, 2025), and uranyl salts absorb from 2.5 eV (Skrodzki et al., Sci. Rep. 8, 11629, 2018), though our HSE06 gives UO₂F₂ a gap of 5.0 eV. r²SCAN misplaces the f levels of uranium, so the transitions from or to them are unreliable."]}, "run_times": {"this_property": ["HSE06 single point with band energies (10 atoms, 4×4×4 k-mesh, bands at 2 k-points): 37 s on 16 vCPUs (Intel Xeon).", "r²SCAN+SOC single point with band energies (10 atoms, 4×4×4 k-mesh, with a search for the band edges over many further k-points): 7 s on 16 vCPUs (Intel Xeon).", "r²SCAN+SOC single point with independent-particle optics (10 atoms, 5×5×5 k-mesh, 30×30×30 k-mesh for the optics, 98 empty bands): 31 min on 16 vCPUs (Intel Xeon).", "r²SCAN single point with independent-particle optics (10 atoms, 5×5×5 k-mesh, 30×30×30 k-mesh for the optics, 89 bands): 1.7 min on 16 vCPUs (Intel Xeon).", "r²SCAN single point with independent-particle optics (10 atoms, 5×5×5 k-mesh, 89 bands, k·p interpolation between the k-points): 36 s on 4 vCPUs (Intel Xeon).", "Together these used 9.1 vCPU-hours."]}}